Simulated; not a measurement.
{"formula": "Tl3Sr2PaTe6", "space_group": "C2/m", "property": "refractive index and optical absorption", "method": {"name": "r²SCAN+rVV10 by independent particles, moved to HSE06's gap, without excitons, local fields, phonons or spin–orbit coupling", "program": "dft", "known_error": "In our tests on 54 crystals with direct gaps over 1.2 eV, it missed the refractive index measured below the gap by 3% on average, while Abbe numbers were about a quarter too high, and absorption near the edge was often only half the measured."}, "notes": ["The onsets share the error of HSE06's gap. In our three tests on gaps that end in an empty f level, HSE06 without spin–orbit coupling lay 0 to 1.1 eV above the measured optical gap.", "Coordinates of k are in the reciprocal axes of the conventional cell.", "The remaining notes are on the crystal's structure and ground state.", "Few compounds of Pa have been made, so a missing competing phase is likelier than usual.", "Without spin–orbit coupling, a narrow gap in r²SCAN+rVV10 of a compound of Sb, Te, Hg or Tl can be too wide as well as too narrow.", "With spin–orbit coupling a gap in r²SCAN+rVV10 is usually too narrow, so it needn't be nearer the real one than the gap without."], "caution": "Some of these results are doubtful; see the notes after them.", "values": {"refractive_index_at_long_wavelengths": 2.79, "electronic_permittivity": 7.78, "refractive_index_at_589_nm": 3.26, "refractive_index_at_589_nm_by_polarisation": {"along b": 3.19, "at 3° from a": 3.2, "nearly perpendicular to the ab plane": 3.4}, "birefringence_at_long_wavelengths": 0.136, "birefringence_at_589_nm": 0.215, "abbe_number": null, "onset_of_direct_absorption_at_1_per_μm_eV": 2.18, "onset_above_band_gap_eV": 0.64, "onset_of_direct_absorption_at_10_per_μm_eV": 2.5, "direct_absorption_at_589_nm_per_μm": 0.27, "efficiency_of_an_ideal_solar_cell_0.5_μm_thick_by_direct_absorption_percent": 13.1}, "structure": {"cell": {"a": 8.018, "b": 13.79, "c": 8.397, "beta": 108.25}, "sites": [["Tl", "2a", 0, 0, 0], ["Tl", "4g", 0, 0.3286, 0], ["Sr", "4h", 0, 0.1652, 0.5], ["Pa", "2d", 0, 0.5, 0.5], ["Te", "4i", 0.2724, 0, 0.7301], ["Te", "8j", 0.2264, 0.3472, 0.7214]], "relaxed_in": "r²SCAN+rVV10", "starting_structure": "a calculated one from the Alexandria database"}, "ground_state": {"method": "r²SCAN+rVV10", "program": "dft", "energy_above_hull_meV_per_atom": 0, "magnetic_order": "none"}, "notes_on_the_results": {"notes": ["Every transition is moved up by 0.68 eV, which makes the least direct gap 1.66 eV, as in HSE06. The band gap in HSE06 is 1.54 eV, and without phonons nothing is absorbed between the two.", "The transition across r²SCAN+rVV10's least direct gap, at the zone-boundary point k = (0, 0, 0.5), is forbidden or nearly so: its Kane energy 2|p|²/m is under 0.01 eV. The first transition at that point whose mean Kane energy is 1 eV or more lies 2.25 eV higher.", "Direct absorption that is under 1 per μm, but can still matter in a thick piece, begins at the least direct gap of 1.66 eV.", "The polarisations' onsets lie close together: their spread, from where one reaches 1 per μm to where all do, is 0.07 eV.", "Up to 9 eV, the mean ε₂, smoothed by 0.1 eV, has peaks of 7.3 at 3.0 eV, 13 at 4.2 eV and 14 at 5.0 eV.", "Light of 589 nm lies above the direct gap, so the index there is the real part of a complex one, which we haven't tested and which can change fast with the wavelength. The mean index rises by 0.4793 from 656 to 486 nm, for an Abbe number of 4.7, which doesn't count, since the crystal absorbs at or near those wavelengths.", "Sunlight (AM1.5G) offers 27.5 mA/cm² above the band gap of 1.54 eV, of which a film 500 nm thick on a mirror, with no reflection at its front, absorbs 11.6 by direct transitions. With only the radiative loss of a perfect absorber with that gap, a film's efficiency would be 13.1%.", "If p, d or f levels of Tl, Pa and Te form a band edge, spin–orbit coupling mixes them, which can brighten a weak or forbidden transition, though not one that parity forbids. r²SCAN+rVV10 misplaces the f levels of Pa, so the transitions from or to them are unreliable.", "Spin–orbit coupling, which is left out, narrows the least direct gap by 0.10 eV, and may move the onsets by as much."]}, "run_times": {"this_property": ["HSE06 single point with band energies (12 atoms, 36 k-points, bands at 5 k-points): 2.3 min on 32 vCPUs (Intel Xeon).", "r²SCAN+rVV10 single point with independent-particle optics (12 atoms, 84 k-points, 181 bands, k·p interpolation between the k-points): 59 s on 16 vCPUs (Intel Xeon).", "r²SCAN+rVV10 single point with independent-particle optics (12 atoms, 84 k-points, 1 k-point for the optics, 43 empty bands): 46 s on 16 vCPUs (Intel Xeon).", "Together these used 1.7 vCPU-hours."]}}